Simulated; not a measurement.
{"formula": "VCrP2", "space_group": "P-3m1", "property": "optical response and colour of a metal", "method": {"name": "r²SCAN", "program": "dft", "known_error": "In our tests on 21 metals, its reflectance near 633 nm missed the measured one by 4 percentage points in the median, but by 19 to 28 in copper, TiN and AuAl₂, and in an earlier test by 38 in VN."}, "notes": ["The spectrum is that of independent particles, without local fields or spin–orbit coupling. The free electrons' damping isn't calculated, but taken as 0.1 eV. The transitions between bands are smeared by 0.1 eV, and their lifetimes, which would smooth peaks and dips, are left out.", "A reflectance is a flat surface's at normal incidence, and the colour is that of its mirror reflection in daylight. They and ε are means over polarisations. The film is free-standing and has that mean ε, and the sunlight is AM1.5G. The sphere is far smaller than the wavelength, and a value for a range is a mean over photon energy.", "These are the figures of the magnetic order that is given, and can change much with that order. The plasma energy and colour can be far off if the moments are false. Its magnetic order, with its orbitals, has less symmetry than the structure, and so adds to any difference between polarisations. Domains, or warmth, would average that part out.", "The lowest plasmon is taken as the first energy at which ε₁ rises through zero with an ε₂ under 2, or under 5 if that zero is sharp. The strongest peak of energy loss can lie far higher. Over 8 eV ε₁ often grazes zero, so the plasmon can be many eV wide, and another zero could have counted. Its energy hasn't been tested against measurement.", "The remaining notes are on the crystal's structure and ground state.", "r²SCAN can give a metal moments that are too large, or that the real one lacks, and can choose the wrong order."], "caution": "The crystal's structure or ground state is in some doubt; see the notes after the results.", "values": {"unscreened_plasma_energy_of_free_electrons_eV": 1.73, "polarisation_of_plasmon_and_onset": "along c", "lowest_plasmon_eV": 20.89, "interband_onset_eV": null, "reflectance_percent": {"450 nm": 44, "550 nm": 45, "633 nm": 49, "650 nm": 50}, "permittivity_at_633_nm": {"ε1": 2.4, "ε2": 17}, "interband_ε2": {"0.5 eV": 35, "0.75 eV": 52, "1 eV": 39, "1.25 eV": 29, "1.5 eV": 27, "2 eV": 17, "3 eV": 12, "5 eV": 11}, "colour_CIELAB": {"L*": 73, "a*": 2, "b*": 2, "C*": 3}, "sunlight_absorbed_by_an_opaque_piece_percent": 48, "daylight_through_a_10_nm_film_percent": 29, "width_of_hyperbolic_range_eV": null, "absorption_of_a_small_sphere_in_water_um2_per_um3": {"400 to 700 nm": 14, "700 to 1350 nm": 4.8}, "mean_interband_ε2_from_800_to_2500_nm": 38}, "structure": {"cell": {"a": 3.342, "c": 5.853}, "sites": [["V", "1a", 0, 0, 0], ["Cr", "1b", 0, 0, 0.5], ["P", "2d", "1/3", "2/3", 0.2542]], "relaxed_in": "r²SCAN", "starting_structure": "a calculated one from the Alexandria database"}, "ground_state": {"method": "r²SCAN", "program": "dft", "energy_above_hull_meV_per_atom": 0, "magnetic_order": "antiferromagnetic"}, "notes_on_the_results": {"notes": ["The free electrons' plasma energy is 1.73 eV (1.6 across c and 1.9 along c). The plasmon is given for light polarised along c, where the crystal conducts best. That polarisation's ε₁ first rises through zero at 0.19 eV, but with an ε₂ of 78 that is too damped to count as a plasmon. The lowest zero that is sharp, or has little loss, is the plasmon at 20.89 eV.", "Up to 8 eV, the mean ε₂ of the transitions between bands has a local peak of 52 at 0.8 eV. For light polarised along c, the ε₂ of the transitions between bands is already over 1 at 0.3 eV, the lowest energy that is looked at, so no onset is given. A clear window, in which it stays under 1 just above the plasmon, is looked for only where the plasmon lies under 5 eV.", "At 633 nm, depending on the polarisation, the reflectance runs from 47 to 51%, a contrast of 4 points.", "The absorption of a small sphere of it in water has no strong, clear peak between 0.5 and 5 eV, but rises to 41 μm² per μm³ by 5 eV. The sphere's plasmon needs ε₁ near −3.5 and a small ε₂.", "From 0.99 eV to 1.92 eV, ε₁ is negative for one polarisation and positive for another, and that is the widest of several such stretches. But to count as hyperbolic it has to be larger in size than ε₂ in both, and no such range is 0.05 eV wide. Within that stretch it comes nearest at 1.64 eV, where ε is 3.6 + 22i across c and −2.6 + 25i along c.", "The order of its spins splits polarisations that the structure makes alike, so its contrast between polarisations and any hyperbolic range may owe something to that order, and aren't given as values.", "The remaining notes are on the crystal's structure and ground state.", "In its magnetic order, a distortion strains the crystal by up to 1.3% and shifts atoms by up to 0.02 Å, which is averaged out in the structure that is given."]}, "run_times": {"this_property": ["r²SCAN single point with independent-particle optics (8 atoms, 720 k-points, 360-point k-mesh for the optics, 94 bands, k·p interpolation between the k-points, spin-polarised): 70 s on 16 vCPUs (Intel Xeon)."]}}